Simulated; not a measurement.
{"formula": "Rh5PdSn3", "space_group": "P6_3/mcm", "property": "relaxed structure and formation energy", "method": {"name": "r²SCAN", "program": "dft", "known_error": "On alloys and other crystals with few anions or none in our tests, it missed measured formation enthalpies by 0.05 eV per atom and volumes by 1.5% on average. Its competing phases and elements may have used any of our builds. Put on one zero, their energies agreed within 0.13 meV per atom in nine of ten, but about one magnetic run in fifty ended in another state."}, "notes": ["A learned potential took the relaxation's first steps, and DFT finished it. No distortion of lower symmetry was looked for, except any that an order of spins or orbitals brings, so the crystal may be unstable against one.", "The values with spin–orbit coupling rest on a further run, with no atom moved. All the others leave it out.", "The hull is built from a list of measured and predicted phases of these elements, in the same method. Most of those were relaxed by a learned potential and then loosely by DFT, which in a few left the potential's cell as it was.", "In our tests the cohesive energies of 22 transition metals missed by 0.4 eV per atom on average, and a compound carries its elements' errors in proportion.", "The states at the Fermi level are averaged over about 0.1 eV.", "A label such as Rh1 counts that element's sites, in the structure's order.", "The formation energy is relative to fcc Rh, fcc Pd (ferromagnetic in r²SCAN, unlike the real metal; the moments lower that metal by about 10 meV per Pd atom) and grey Sn.", "Our list of phases has no other structure of this formula, so none was compared.", "r²SCAN puts grey tin, the reference for Sn, about 0.1 eV per atom too far below white tin, the metal (against the real difference in Mehl et al., arXiv:2010.07168). So a metal's formation energy can be about 0.1 eV too high for each Sn atom, as our fit to measured intermetallics also finds, with a wide scatter. That changes its energy above the hull only where elemental Sn is a competing phase."], "structure": {"cell": {"a": 7.743, "c": 5.533}, "sites": [["Rh", "4d", "1/3", "2/3", 0], ["Rh", "6g", 0.3226, 0, 0.25], ["Pd", "2b", 0, 0, 0], ["Sn", "6g", 0.6539, 0, 0.25]], "relaxed_in": "r²SCAN", "before_relaxation": {"source": "a calculated one from the Alexandria database", "space_group": "P6_3/mcm", "cell": {"a": 7.815, "c": 5.584}, "sites": [["Rh", "4d", "1/3", "2/3", 0], ["Rh", "6g", 0.3216, 0, 0.25], ["Pd", "2b", 0, 0, 0], ["Sn", "6g", 0.6531, 0, 0.25]]}}, "values": {"formation_energy_eV_per_atom": -0.366, "energy_above_hull_meV_per_atom": 37, "cohesive_energy_eV_per_atom": 4.93, "band_gap_eV": 0.0, "states_at_fermi_level_per_eV_per_atom": 0.85, "unenhanced_sommerfeld_coefficient_mJ_per_K2_per_mol_of_atoms": 2.01, "density_g_per_cm3": 11.29, "volume_Å3_per_atom": 15.96, "magnetic_order": "none", "kind_of_order_is_decided_in_this_method": false, "list_of_orders": [{"order": "parallel spins", "energy_meV_per_magnetic_atom": -1.0}, {"order": "no moments", "energy_meV_per_magnetic_atom": 0}], "formation_energy_with_spin_orbit_eV_per_atom": -0.362, "band_gap_with_spin_orbit_eV": 0.0, "states_at_fermi_level_with_spin_orbit_per_eV_per_atom": 0.86, "dimensions_of_bonding": 3, "is_polar": false, "nearest_neighbours_Å": {"Rh–Sn": 2.57, "Pd–Pd": 2.77, "Rh–Rh": 2.77}, "neighbours": {"Rh1": "8 Rh (2 at 2.77 and 6 at 2.97 Å) and 6 Sn at 2.89 Å", "Rh2": "5 Sn (1 at 2.57, 2 at 2.59 and 2 at 2.77 Å), 2 Pd at 2.86 Å and 4 Rh at 2.97 Å", "Pd": "2 Pd at 2.77 Å, 6 Rh at 2.86 Å and 6 Sn at 3.02 Å", "Sn": "9 Rh at 2.57 to 2.89 Å and 2 Pd at 3.02 Å"}, "shortest_distances_of_other_pairs_Å": {"Sn–Sn": 3.65}, "lowest_mixture_of_other_formulas": [{"formula": "Rh2Sn", "space_group": "Pnma", "share_of_atoms": 0.667, "formation_energy_eV_per_atom": -0.373, "structure_is_from": "the Materials Project"}, {"formula": "RhPdSn", "space_group": "Pnma", "share_of_atoms": 0.333, "formation_energy_eV_per_atom": -0.463, "structure_is_from": "OQMD"}], "energy_above_that_mixture_meV_per_atom": 37}, "notes_on_the_results": {"notes": ["No state is clearly lower than this one, of those found from eight collinear starts. The list's distances and energies, per magnetic atom, are from rougher runs with fewer k-points, on the structure relaxed from parallel spins. With the full k-points, and relaxed only where that promised a gain, this state lies 0.1 meV per magnetic atom above parallel spins. That is so slight that the simpler state is shown by convention. The atoms that count as magnetic here are 2/5 of the Rh."]}, "run_times": {"relaxation_and_ground_state": ["The learned potential PET-MAD, first guess at the structure, which DFT may not use (18 atoms): 14 s on 4 vCPUs (AMD EPYC).", "r²SCAN single point, 12 runs (18 atoms): from 22 s (175 k-points, light settings) to 1.8 min (175 k-points, spin-polarised, light settings) on 4 vCPUs (Intel Xeon), summing to 9.9 min.", "r²SCAN single point, 11 runs: from 6 s (18 atoms, 441 k-points) to 2.3 min (36 atoms, 126 k-points, spin-polarised, light settings) on 16 vCPUs, summing to 10 min.", "r²SCAN relaxation (18 atoms, 175 k-points, 4 steps): 15 s on 16 vCPUs (Intel Xeon).", "r²SCAN single point with band energies (18 atoms, 175 k-points, bands at 96 k-points): 26 s on 16 vCPUs (Intel Xeon).", "r²SCAN single point with density of states (18 atoms, 96 k-points, 768-point k-mesh for the density of states): 18 s on 16 vCPUs (Intel Xeon).", "r²SCAN+SOC single point with density of states (18 atoms, 96 k-points, 768-point k-mesh for the density of states): 1.7 min on 16 vCPUs (Intel Xeon).", "Together these used 4.1 vCPU-hours."]}}